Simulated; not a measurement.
{"formula": "SrCaCu2Si2", "space_group": "P-3m1", "property": "orbital make-up of the electronic states", "method": {"name": "r²SCAN, with Löwdin's projections of the states", "program": "our DFT code", "known_error": "In our tests on 61 crystals, our DFT code and VASP agreed within 0.05 eV on a centre and 1 point on a share nine times in ten, but another choice of orbitals often changes a share by 10 to 60% of itself, and typically moves a centre by 0.1 eV, or by 0.3 for an early metal's d and 0.7 for a metal's p."}, "notes": ["Our DFT code projects the states on free atoms' orbitals, made orthogonal by Löwdin's method, and our own script averages over energy, so counts and shares are approximate.", "A shell's centre is the mean energy of the middle 80% of its filled states, over all its element's atoms, and its marks are the means around their 10% and 90% points. Its count includes its share of the bonds, so a formally empty shell has one too.", "Energies are from the Fermi level, and states are counted down to −12 eV, or −17 for Si 3p. A shell may have gaps between its marks, so its centre is a mean and needn't be a level. Weight in a distant band can pull a mark far out, and the centre too.", "Densities of states are of both spins, and are converged to about 5%, except beside narrow peaks and in dips. Those at the Fermi level are averaged over about 0.1 eV, so beside a steep edge they take in its tail.", "The rest of the states lies in shells that aren't named, such as most elements' outer s, or in no orbital, as between the atoms. Most metals' empty p shells aren't projected on, so their neighbours' counts and shares take in part of that weight.", "The empty d shells of Sr and Ca are projected on for the shares, and not for the counts.", "The d shells of Sr and Ca are wide enough to take in part of the neighbours' states, so their weight at the Fermi level can be too high."], "structure": {"cell": {"a": 4.045, "c": 9.033}, "sites": [["Sr", "1a", 0, 0, 0], ["Ca", "1b", 0, 0, 0.5], ["Cu", "2d", "1/3", "2/3", 0.2629], ["Si", "2d", "1/3", "2/3", 0.7401]], "relaxed_in": "r²SCAN", "starting_structure": "a calculated one from the Alexandria database"}, "values": {"filled_shells": {"Cu 3d": {"electrons_per_atom": 9.7, "centre_eV": -3.12, "lower_mark_eV": -3.8, "upper_mark_eV": -2.4}, "Si 3p": {"electrons_per_atom": 3.8, "centre_eV": -1.85, "lower_mark_eV": -4.2, "upper_mark_eV": -0.2}}, "states_at_the_fermi_level_per_eV_per_atom": 0.7, "mean_states_per_eV_per_atom_in_ranges_from_the_fermi_level": {"−1.5 to 0 eV": 0.66, "−0.3 to 0 eV": 0.91, "0 to 0.3 eV": 0.37, "0 to 1.5 eV": 0.33}, "shares_at_the_fermi_level_percent": {"Si 3p": 58, "Cu 3d": 13, "Ca 3d": 11, "Sr 4d": 11, "the rest": 7}, "states_at_the_fermi_level_per_eV_per_atom_of_its_element": {"Sr 4d": 0.46, "Ca 3d": 0.47, "Cu 3d": 0.27, "Si 3p": 1.22}}, "ground_state": {"method": "r²SCAN", "program": "our DFT code", "energy_above_hull_meV_per_atom": 30, "magnetic_order": "none"}, "notes_on_the_results": {"notes": ["Within 1.5 eV of the Fermi level the density of states, per eV and atom and averaged over about 0.1 eV, is highest (0.94) at −0.15 eV. It stays above half of that from −0.93 to +0.08 eV. Within 1.5 eV of the Fermi level it is lowest (0.19) at +0.65 eV."]}, "run_times": {"this_property": ["Our DFT code, r²SCAN single point with density of states, 2 runs (6 atoms, 400 k-points, 2,888-point k-mesh for the density of states): 9 to 12 s each on 16 vCPUs (AMD EPYC).", "Of these, the runs added for the analysis of the shells (methods run: r²SCAN) used 3.2 vCPU-minutes.", "Of these, the runs added for the analysis of the Fermi level (methods run: r²SCAN) used 2.4 vCPU-minutes.", "A calculation may also rest on runs that weren't added for it."]}}